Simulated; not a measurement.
{"formula": "InTe", "space_group": "Pm-3m", "property": "phonon-limited electrical resistivity", "method": {"name": "An attempt at harmonic phonons and their coupling to the electrons by linear response in r²SCAN, without spin–orbit coupling", "program": "dft", "known_error": "In our tests, several metals that have been made had an imaginary phonon in PBEsol, and of the 48 that didn't, three had one in r²SCAN."}, "notes": ["The second relaxation and the linear response have no dispersion forces."], "caution": "The crystal's structure or ground state is in some doubt; see the notes after the results.", "structure": {"cell": {"a": 3.829}, "sites": [["In", "1a", 0, 0, 0], ["Te", "1b", 0.5, 0.5, 0.5]], "relaxed_in": "r²SCAN+rVV10", "starting_structure": "a calculated one from the Materials Project"}, "values": {"resistivity_300K_microohm_cm": null}, "ground_state": {"method": "r²SCAN+rVV10", "program": "dft", "energy_above_hull_meV_per_atom": 322, "magnetic_order": "none"}, "notes_on_the_results": {"notes": ["No value is given. In r²SCAN it has an imaginary harmonic phonon, of 3.8i meV at Γ. The crystal may distort, or be held by its atoms' own motion, or the functional may be wrong. A mode this small can also come from too few k-points. Over the three modes of that frequency, In has 55% of the atoms' mean square displacement and Te 45%. Of the mean square motion between In and its nearest neighbours (Te), 33% is along the bonds and the rest across them. The run stops at the first phonon past about 2.5i meV, so any that it hadn't reached may be more strongly imaginary. For the linear response, the crystal was first relaxed again in r²SCAN, where its volume is 2.3% larger.", "The remaining notes are on the crystal's structure and ground state.", "The crystal lies 322 meV per atom above another structure of this formula, one built by analogy with a form of InSe, in space group R3m."]}, "run_times": {"this_property": ["r²SCAN single point (2 atoms, 256 k-points): 6 s on 4 vCPUs (Intel Xeon Platinum 8259CL).", "r²SCAN relaxation, 2 runs (2 atoms, 4 steps): 6 s (3,456 k-points) and 10 s (1,458 k-points) on 4 vCPUs (Intel Xeon).", "r²SCAN DFPT electron–phonon coupling with its ground state, Boltzmann resistivity and Eliashberg equations, stopped early after an imaginary phonon (2 atoms, 1,458 k-points, 54-point q-mesh): 44 s on 16 vCPUs (AMD EPYC).", "Together these used 13 vCPU-minutes."]}}